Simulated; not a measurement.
{"formula": "LaNiAuAl5", "space_group": "Imm2", "property": "electric field gradients and quadrupole couplings", "method": {"name": "r²SCAN", "program": "our DFT code", "known_error": "These runs use's own PAW data, which differ from the ground state's."}, "notes": ["The gradients are for atoms at rest. Vzz is the tensor's principal value of largest size. A coupling is the size of eQVzz/h, for the isotope's tabulated quadrupole moment Q (Stone, IAEA, INDC(NDS)-0833, 2021). A site's number counts its element's sites in the structure's order.", "Spin–orbit coupling is left out, which can move the gradients at and beside Au. In our tests it moved some heavy elements' by next to nothing, and Bi's in Bi₂Se₃ by over half.", "At La, Ni, Al1, Al2 and Al3, a coarser mesh of k-points may change the gradient by up to a quarter, or by 0.04 × 10²¹ V/m² where it is small."], "caution": "Some of these results are doubtful; see the notes after them.", "values": {"sites": {"La": {"Vzz_1e21_V_per_m2": 13.6, "asymmetry": 0.06, "isotope": "139La", "quadrupole_coupling_size_MHz": 67.7, "highest_NQR_line_MHz": 14.5}, "Ni": {"Vzz_1e21_V_per_m2": 1.28, "asymmetry": 0.69, "isotope": "61Ni", "quadrupole_coupling_size_MHz": 5.03, "highest_NQR_line_MHz": 2.71}, "Au": {"Vzz_1e21_V_per_m2": 4.49, "asymmetry": 0.14, "Vzz_axis": "along b", "isotope": "197Au", "quadrupole_coupling_size_MHz": 59.3, "highest_NQR_line_MHz": 29.8}, "Al1": {"Vzz_1e21_V_per_m2": -3.98, "asymmetry": 0.12, "isotope": "27Al", "quadrupole_coupling_size_MHz": 14.1, "highest_NQR_line_MHz": 4.22}, "Al2": {"Vzz_1e21_V_per_m2": 1.62, "asymmetry": 0.97, "isotope": "27Al", "quadrupole_coupling_size_MHz": 5.76, "highest_NQR_line_MHz": 1.53}, "Al3": {"Vzz_1e21_V_per_m2": -1.92, "asymmetry": 0.22, "isotope": "27Al", "quadrupole_coupling_size_MHz": 6.82, "highest_NQR_line_MHz": 2.03}}}, "structure": {"cell": {"a": 4.093, "b": 7.239, "c": 9.805}, "sites": [["La", "2a", 0, 0, 0], ["Ni", "2b", 0, 0.5, 0.2473], ["Au", "2b", 0, 0.5, 0.7638], ["Al", "2b", 0, 0.5, 0.0159], ["Al", "4d", 0, 0.1786, 0.6625], ["Al", "4d", 0, 0.199, 0.3556]], "relaxed_in": "r²SCAN", "starting_structure": "a calculated one from the Open Quantum Materials Database"}, "ground_state": {"method": "r²SCAN", "program": "our DFT code", "energy_above_hull_meV_per_atom": 56, "magnetic_order": "none"}, "notes_on_the_results": {"notes": ["At Au, a coarser mesh of k-points changes the gradient by 6%.", "By Löwdin's projections in our DFT code, Au's d orbitals hold 9.50 electrons, and dxy + dx²−y² − (dxz + dyz)/2 − dz² is +0.02, with z along the axis of Vzz. These counts move charge from anions to cations, so they compare only between sites with like neighbours, and to about 0.03 electron. A positive imbalance makes Vzz more positive, but uneven p orbitals, which aren't counted, often outweigh it.", "The gradient at Au is less sure than the known error says. Those of linear gold(I) were 11 to 38% too small, and those of square-planar gold(III) up to 1.9 mm/s off, most of all where the measured one is near zero.", "The gradient at Ni is less sure than the known error says. In our repeats of gradients over 0.3 × 10²¹ V/m² that passed our other checks, our DFT code's and VASP's sizes differed by over a quarter at 17 of 48 sites of Ni, against 4% of the sites of most other elements.", "Where the asymmetry is near 1, Vzz's sign and axis say little."]}, "run_times": {"this_property": ["Our DFT code, r²SCAN single point with electric field gradients (8 atoms, 2,880 k-points): 98 s on 4 vCPUs (Intel Xeon).", "Our DFT code, r²SCAN single point with electric field gradients on a coarser k-mesh as a check (8 atoms, 1,536 k-points): 38 s on 4 vCPUs (Intel Xeon).", "Our DFT code, r²SCAN single point (8 atoms, 576 k-points): 17 s on 4 vCPUs (AMD EPYC).", "Together these used 10 vCPU-minutes."]}}